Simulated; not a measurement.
{"material": "amorphous SiO₂/largely crystalline HfO₂ with an oxide layer of 50% Rb and 50% Sr, at 10.9×10¹⁴ cations/cm²", "family": "thinner and thicker dipole layers between amorphous silica and largely crystalline hafnia", "design": {"dopant": "Rb", "codopant": "Sr", "share": 50, "cations": 12}, "added_cations_1e14_per_cm2": {"Rb": 5.44, "Sr": 5.44}, "method": "Learned potentials made this structure. NEP89 quenched the two films, and PET-MAD relaxed them, and then, with every mass set to 25 u, melted the middle of the stack at 5000 K, held it at 3200 K for 4.5 ps, cooled it to 1400 K in 9 ps and then to 100 K, and relaxed it. r²SCAN at 500 eV (PAW, Γ point, dipole correction) then relaxed it for up to 12 steps, towards 0.12 eV/Å. Atoms tagged 0 stayed where the potentials put them, and those tagged 2 moved as one body. The undoped stacks' and crystalline oxides' values were calculated beforehand in the DFT code, with the same PAW files. A threshold shift is the vacuum step of a blank, which is the same stack with a layer of HfO₂, less this stack's. The blank's layer has as many cations as this one. What HSE06 adds to the blank is taken from a blank with eight. No cell was tested for whether bonds still join the silica to the hafnia.", "check_against_measurements": "At this dose the method failed its check. With La, Al and Y, mean shifts from the blank were 0.37 V off, where predicting no shift gives 0.29, though the three came out in the measured order. From the stack with no layer, which wasn't the check's zero, they were 0.20 V off. The measured values were interpolated or scaled from other doses, and the other elements and quantities are unchecked at this one. No measured shift was compared for Rb. Measured with Sr alone, in other stacks: the most negative of five caps of unknown dose (Kirsch et al., Applied Physics Letters, 2008), whose shifts were 0.25 to 0.6 V in size (Sivasubramani et al., VLSI Symposium 2007).", "limits": "There is no silicon channel, gate metal or fixed charge, and the layer was put at the interface by hand. The potentials have no explicit long-range electrostatics. PET-MAD's energies favour large dipoles more than r²SCAN's do, so it probably exaggerates differences between layers. The slab's free faces can set its gap. The melt's height is fixed by an assumed volume for each oxide, which the added thickness mostly repeats.", "note": "This is one small glass. Its step scatters from glass to glass by 0.6 to 1.2 V, depending on the layer, so only the mean of many is a prediction. A state's shares are as the DFT code divides it among the atoms, and another division would give other shares.", "zero_of_the_shifts": "The blank only adds HfO₂ to HfO₂, which should shift nothing, yet its vacuum step lies 0.41 ± 0.05 V from that of the stack with no layer, for an unknown cause. So the zero of these shifts is unsure by about that much, and those from the blank were mostly more negative than the measured ones.", "threshold_shift_of_all_cells_V": {"mean": -2.36, "standard_error": 0.113, "cells": 120, "mean_from_the_stack_with_no_layer": -1.944}, "r2SCAN": {"vacuum_step_hafnia_less_silica_eV": -0.205, "slab_gap_eV": 4.073, "highest_filled_state_shares": {"O": 0.94, "Si": 0.03, "Hf": 0.01, "Sr": 0.01, "Rb": 0.02}, "lowest_empty_state_shares": {"O": 0.64, "Si": 0.25, "Hf": 0.01, "Sr": 0.04, "Rb": 0.07}, "threshold_shift_V": -1.194, "largest_force_left_eV_per_angstrom": 0.118, "dopants": {"Rb": {"effective_coordination_number": 5.75, "oxygen_bond_angstrom": 2.936, "share_of_its_oxygens_on_Si": 0.71, "share_of_its_oxygens_on_Hf": 0.39}, "Sr": {"effective_coordination_number": 5.36, "oxygen_bond_angstrom": 2.521, "share_of_its_oxygens_on_Si": 0.52, "share_of_its_oxygens_on_Hf": 0.58}}, "Si_O_Si_bridges": 41, "oxygens_on_one_Si": 14, "O_O_bonds": 0}, "structure_from_the_learned_potentials": {"cell_angstrom": [10.5, 10.5, 31.0], "elements": "O Si O O O Si Si Si Si O O Si O O Si O O Si O O O Si O O O O O Si Si Si O O O O O Si O Si O Si O O O Si Si O O O Si Si O O Si O Si O O O O O O Si O O Si O O O O O O Si Hf O O Hf O Hf O Hf O O Hf O Hf O O O O O Hf Hf Hf O O Hf O O O Hf O Hf O Hf O O O O Hf Hf Hf Hf O Hf O O O Hf O O O O O Hf O Hf O O O O Hf O O O O Hf O O O O O Hf O O O O O Sr Rb Sr Rb Sr O Rb Sr Rb Sr Rb O O Rb O O O Sr", "tags": "000101101000011110101101111000110100010111000001100111101000011001010111222211211122221111112221221122221111221112222112212122111112211121222211111111111111111111111", "positions_angstrom": [[9.705, 2.914, 5.459], [5.353, 4.503, 6.87], [2.316, 9.972, 5.984], [6.472, 3.981, 13.029], [0.91, 6.389, 7.799], [7.755, 9.177, 11.845], [4.856, 9.936, 11.921], [0.956, 6.766, 6.2], [0.368, 9.286, 15.055], [6.154, 0.969, 8.065], [7.594, 1.298, 5.897], [10.492, 2.656, 8.609], [0.578, 3.699, 7.514], [8.207, 8.526, 10.384], [3.724, 1.579, 13.588], [1.638, 6.823, 10.418], [1.171, 10.187, 10.874], [9.18, 1.547, 6.236], [5.222, 10.202, 10.325], [6.654, 5.392, 6.49], [3.864, 3.206, 13.389], [0.981, 0.455, 12.352], [1.204, 1.643, 8.987], [10.251, 1.58, 12.134], [6.187, 9.027, 12.331], [4.896, 0.876, 12.66], [0.495, 9.886, 13.466], [7.882, 5.614, 7.496], [3.874, 9.891, 6.52], [2.011, 6.292, 8.985], [8.562, 8.354, 12.918], [6.293, 6.736, 10.418], [5.508, 2.968, 6.353], [1.069, 10.176, 16.153], [10.183, 0.298, 5.886], [0.75, 9.684, 6.449], [4.953, 0.424, 5.818], [7.704, 7.06, 9.836], [9.308, 1.839, 7.834], [4.097, 3.765, 9.517], [9.542, 0.582, 9.873], [4.516, 4.131, 11.043], [0.666, 5.363, 5.377], [6.073, 1.426, 6.5], [3.725, 6.947, 6.683], [9.153, 5.271, 6.651], [5.13, 4.514, 8.491], [2.651, 4.632, 9.31], [8.55, 4.227, 10.066], [10.303, 4.247, 6.192], [4.221, 5.457, 6.225], [10.081, 3.69, 9.784], [0.58, 0.167, 9.413], [3.696, 4.35, 17.256], [4.951, 4.236, 12.666], [3.804, 10.355, 8.084], [7.942, 0.316, 11.857], [2.442, 7.147, 5.747], [4.506, 8.368, 6.445], [0.769, 9.697, 8.082], [0.193, 8.203, 5.983], [5.093, 4.202, 18.006], [4.514, 5.747, 13.071], [7.91, 7.113, 8.146], [4.909, 0.551, 9.034], [9.371, 8.926, 15.617], [7.689, 4.542, 8.717], [4.217, 2.112, 9.377], [3.37, 6.848, 8.279], [3.793, 1.082, 15.057], [8.689, 5.791, 10.619], [8.923, 1.387, 11.157], [0.924, 6.547, 25.184], [0.915, 2.545, 23.616], [0.923, 5.07, 23.8], [4.422, 1.293, 25.197], [6.226, 3.181, 17.452], [0.929, 3.151, 21.278], [2.673, 5.396, 25.617], [1.082, 8.056, 21.247], [9.071, 1.612, 17.344], [0.092, 5.449, 16.904], [6.171, 3.956, 24.09], [6.173, 0.144, 25.623], [0.92, 1.29, 25.196], [7.919, 10.323, 23.802], [4.663, 1.024, 21.046], [2.664, 3.9, 21.921], [2.728, 9.216, 21.979], [1.233, 9.507, 19.848], [5.649, 9.731, 18.798], [4.377, 2.906, 21.345], [7.922, 6.546, 25.187], [4.418, 7.794, 23.609], [0.922, 10.325, 23.795], [9.942, 5.678, 18.819], [2.67, 2.586, 25.571], [7.917, 2.546, 23.611], [8.207, 4.518, 18.974], [7.791, 2.405, 18.49], [6.174, 7.836, 25.564], [7.921, 1.294, 25.195], [4.422, 10.321, 23.808], [2.672, 3.954, 24.095], [1.982, 1.66, 20.55], [4.64, 3.755, 19.573], [8.891, 6.192, 20.753], [9.02, 7.28, 17.867], [6.171, 9.208, 24.092], [9.671, 9.21, 24.081], [7.012, 7.093, 17.646], [9.636, 6.764, 15.689], [6.013, 8.75, 17.111], [4.422, 6.541, 25.192], [2.665, 7.839, 25.562], [9.664, 2.59, 25.573], [7.917, 7.796, 23.602], [2.983, 10.424, 20.258], [2.823, 6.721, 21.327], [9.673, 5.401, 25.614], [4.421, 5.07, 23.801], [7.162, 8.315, 19.489], [9.672, 7.841, 25.552], [4.595, 7.547, 21.581], [4.418, 2.542, 23.611], [2.67, 9.207, 24.087], [6.249, 6.377, 21.447], [9.68, 3.949, 22.027], [8.359, 2.504, 20.431], [6.228, 9.052, 22.008], [7.8, 7.772, 21.35], [9.673, 0.146, 25.612], [6.172, 5.394, 25.615], [9.634, 8.762, 21.832], [4.372, 8.651, 19.948], [7.949, 4.399, 21.058], [2.667, 0.144, 25.615], [6.941, 0.674, 19.118], [7.921, 5.073, 23.799], [0.924, 7.795, 23.598], [6.168, 2.587, 25.566], [9.67, 3.958, 24.096], [6.194, 3.591, 21.923], [0.715, 4.162, 19.624], [7.575, 6.498, 15.806], [5.667, 5.746, 18.194], [9.609, 5.816, 13.966], [9.932, 9.837, 17.999], [2.196, 1.992, 17.17], [0.168, 7.436, 12.359], [8.467, 3.387, 14.987], [2.748, 5.548, 19.236], [8.133, 2.822, 10.875], [2.565, 5.312, 15.102], [7.12, 6.307, 13.326], [1.499, 3.894, 11.816], [4.114, 7.014, 11.072], [3.532, 9.046, 15.769], [0.932, 7.747, 14.849], [2.259, 1.313, 12.785], [6.909, 0.013, 15.015], [0.767, 6.919, 19.633], [3.585, 9.058, 12.194], [3.891, 0.146, 18.469], [7.119, 0.955, 21.66]]}, "structure_after_r2SCAN": {"cell_angstrom": [10.5, 10.5, 31.0], "elements": "O Si O O O Si Si Si Si O O Si O O Si O O Si O O O Si O O O O O Si Si Si O O O O O Si O Si O Si O O O Si Si O O O Si Si O O Si O Si O O O O O O Si O O Si O O O O O O Si Hf O O Hf O Hf O Hf O O Hf O Hf O O O O O Hf Hf Hf O O Hf O O O Hf O Hf O Hf O O O O Hf Hf Hf Hf O Hf O O O Hf O O O O O Hf O Hf O O O O Hf O O O O Hf O O O O O Hf O O O O O Sr Rb Sr Rb Sr O Rb Sr Rb Sr Rb O O Rb O O O Sr", "tags": "000101101000011110101101111000110100010111000001100111101000011001010111222211211122221111112221221122221111221112222112212122111112211121222211111111111111111111111", "positions_angstrom": [[9.705, 2.914, 5.459], [5.353, 4.503, 6.87], [2.316, 9.972, 5.984], [6.538, 4.034, 12.874], [0.91, 6.389, 7.799], [7.771, 9.214, 11.801], [4.883, 9.971, 11.889], [0.956, 6.766, 6.2], [0.522, 9.304, 14.985], [6.154, 0.969, 8.065], [7.594, 1.298, 5.897], [10.492, 2.656, 8.609], [0.578, 3.699, 7.514], [8.204, 8.561, 10.339], [3.777, 1.639, 13.475], [1.668, 6.852, 10.408], [1.196, 10.201, 10.852], [9.18, 1.547, 6.236], [5.233, 10.143, 10.277], [6.654, 5.392, 6.49], [3.933, 3.267, 13.343], [1.035, 0.527, 12.301], [1.204, 1.643, 8.987], [10.279, 1.62, 12.075], [6.211, 9.069, 12.312], [4.925, 0.966, 12.496], [0.576, 9.985, 13.435], [7.882, 5.614, 7.496], [3.874, 9.891, 6.52], [2.011, 6.292, 8.985], [8.611, 8.42, 12.864], [6.319, 6.753, 10.418], [5.508, 2.968, 6.353], [1.265, 10.105, 16.118], [10.183, 0.298, 5.886], [0.75, 9.684, 6.449], [4.953, 0.424, 5.818], [7.723, 7.076, 9.825], [9.308, 1.839, 7.834], [4.077, 3.77, 9.505], [9.551, 0.575, 9.85], [4.491, 4.186, 11.006], [0.666, 5.363, 5.377], [6.073, 1.426, 6.5], [3.725, 6.947, 6.683], [9.153, 5.271, 6.651], [5.13, 4.514, 8.491], [2.629, 4.637, 9.285], [8.561, 4.244, 10.059], [10.303, 4.247, 6.192], [4.221, 5.457, 6.225], [10.094, 3.707, 9.774], [0.591, 0.171, 9.402], [3.969, 4.315, 16.996], [5.0, 4.293, 12.599], [3.804, 10.355, 8.084], [7.947, 0.352, 11.82], [2.442, 7.147, 5.747], [4.506, 8.368, 6.445], [0.769, 9.697, 8.082], [0.193, 8.203, 5.983], [5.374, 4.161, 17.726], [4.603, 5.809, 13.017], [7.91, 7.113, 8.146], [4.909, 0.551, 9.034], [9.526, 8.923, 15.506], [7.689, 4.542, 8.717], [4.219, 2.108, 9.381], [3.37, 6.848, 8.279], [3.849, 1.063, 14.911], [8.711, 5.816, 10.582], [8.943, 1.405, 11.124], [1.238, 6.53, 24.874], [1.229, 2.528, 23.306], [1.238, 5.054, 23.49], [4.736, 1.276, 24.886], [6.53, 3.192, 17.118], [1.244, 3.118, 20.998], [2.987, 5.38, 25.306], [1.404, 8.044, 20.951], [9.385, 1.673, 17.05], [0.321, 5.39, 16.625], [6.485, 3.94, 23.78], [6.488, 0.128, 25.312], [1.234, 1.273, 24.885], [8.234, 10.307, 23.491], [5.002, 0.97, 20.727], [2.978, 3.884, 21.607], [3.049, 9.207, 21.668], [1.536, 9.496, 19.564], [5.937, 9.736, 18.499], [4.677, 2.842, 21.057], [8.236, 6.529, 24.876], [4.732, 7.777, 23.298], [1.236, 10.308, 23.484], [10.247, 5.639, 18.569], [2.984, 2.57, 25.26], [8.231, 2.53, 23.3], [8.49, 4.508, 18.704], [8.093, 2.418, 18.198], [6.488, 7.82, 25.254], [8.235, 1.278, 24.884], [4.737, 10.305, 23.497], [2.986, 3.938, 23.784], [2.318, 1.638, 20.273], [4.96, 3.658, 19.275], [9.198, 6.17, 20.475], [9.293, 7.222, 17.624], [6.485, 9.191, 23.782], [9.985, 9.194, 23.77], [7.266, 7.059, 17.454], [9.841, 6.744, 15.501], [6.268, 8.693, 16.847], [4.736, 6.524, 24.881], [2.979, 7.822, 25.251], [9.978, 2.574, 25.262], [8.231, 7.779, 23.291], [3.299, 10.403, 19.942], [3.139, 6.723, 21.042], [9.987, 5.385, 25.304], [4.735, 5.053, 23.491], [7.486, 8.33, 19.207], [9.986, 7.825, 25.241], [4.913, 7.543, 21.282], [4.732, 2.526, 23.301], [2.984, 9.191, 23.776], [6.556, 6.365, 21.148], [10.002, 3.939, 21.724], [8.676, 2.485, 20.139], [6.536, 9.036, 21.698], [8.119, 7.752, 21.071], [9.987, 0.13, 25.302], [6.486, 5.378, 25.304], [9.936, 8.769, 21.516], [4.676, 8.638, 19.634], [8.253, 4.373, 20.79], [2.981, 0.128, 25.305], [7.302, 0.639, 18.765], [8.235, 5.057, 23.488], [1.238, 7.779, 23.287], [6.483, 2.571, 25.255], [9.984, 3.942, 23.785], [6.493, 3.553, 21.612], [1.029, 4.13, 19.338], [7.794, 6.429, 15.62], [5.918, 5.711, 17.967], [9.791, 5.833, 13.735], [10.081, 9.807, 17.904], [2.309, 2.019, 17.007], [0.256, 7.574, 12.272], [8.526, 3.45, 14.802], [3.059, 5.497, 19.008], [8.147, 2.829, 10.842], [2.711, 5.35, 15.008], [7.216, 6.335, 13.234], [1.435, 4.071, 11.91], [4.138, 7.068, 11.053], [3.717, 9.015, 15.579], [1.084, 7.779, 14.675], [2.3, 1.431, 12.668], [7.18, 0.052, 14.914], [1.078, 6.899, 19.339], [3.608, 9.113, 12.205], [4.199, 0.146, 18.149], [7.443, 0.92, 21.35]]}, "run_times": ["melt and quench of 2 cells with the learned potential PET-MAD, 64 runs (165 atoms): 2,137 to 5,387 s each on 4 vCPUs (AMD EPYC, Intel Xeon).", "r²SCAN relaxation, 121 runs (165 atoms): 129 to 1,321 s each on 16 vCPUs (AMD EPYC, Intel Xeon).", "HSE06 single point, 4 runs (165 atoms): 450 to 978 s each on 16 vCPUs (AMD EPYC, Intel Xeon)."]}